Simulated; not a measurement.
{"formula": "Mg", "space_group": "P6_3/mmc", "property": "the optical frequencies, with the atoms that move in each", "method": {"name": "lattice dynamics at Γ, starting from the crystal as relaxed in optB88-vdW", "program": "VASP 6.6.1", "run_in": "optB88-vdW", "as_run": ["VASP calculated the vibrations at Γ from displacements in optB88-vdW, for the relaxed crystal."], "in_general": "The harmonic frequencies at the zone centre of the primitive cell are calculated in the ground state's own method and magnetic order, for a metal or an insulator. They leave out the longitudinal shift, anharmonicity and the rest of the zone, so they can't show that a crystal is stable. Against 15 or more crystals' measurements, r²SCAN's and HSE06's highest frequency was typically 2 or 3% off, more if soft. Our DFT code gives the force constants, or VASP the forces on displaced atoms, from which our own scripts take them. The scripts impose the crystal's symmetry and the acoustic sum rule, and find the modes."}, "notes": ["VASP calculated the vibrations at Γ from displacements in optB88-vdW, for the relaxed crystal."], "structure": {"cell": {"a": 3.173, "c": 5.223}, "sites": [["Mg", "2c", "1/3", "2/3", 0.25]], "relaxed_in": "optB88-vdW", "starting_structure": "a measured one from the Crystallography Open Database"}, "values": {"lowest_optical_vibration_at_Γ_in_cm⁻¹": 121, "highest_vibration_at_Γ_without_the_longitudinal_shift_in_cm⁻¹": 237}, "notes_on_the_results": {"notes": ["Optical vibrations at Γ in cm⁻¹: 121 (×2), 237.", "The root mean square of all the frequencies at Γ, with the three acoustic ones as zero, is 119 cm⁻¹."]}, "run_times": {"this_calculation": ["VASP, optB88-vdW forces in one displaced cell for Γ phonons, 2 runs (2 atoms, 5,733 k-points): 67 s to 2.0 min each on 16 vCPUs."]}}